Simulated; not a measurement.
{"formula": "MgZnSeS", "space_group": "R3m", "property": "point defect", "of": {"defect": "F on Se's site"}, "method": {"name": "HSE06 supercell at one k-point, with the atoms held where r²SCAN left them after a search in PBEsol, and corrected for its size", "program": "VASP 6.6.1, with our DFT code for the band gap and the permittivities, and pydefect 0.10.1 for the correction"}, "notes": ["Charges from +1 to −1 were calculated, in a supercell of 48 atoms whose images lie 10.6 Å apart. There, at one mean-value k-point, away from Γ, VASP relaxed 13 defect structures with PBEsol, and then, with r²SCAN, the best at each charge that the defect held. A relaxation stops, often at its first step in the second functional, once it is predicted to gain under 4 meV more in the first or 8 meV in the second, and that gain is counted. One that runs out of steps may have up to 50 meV left. The size correction (after Kumagai and Oba) uses a static permittivity of 7.6 to 7.9 by axis.", "Only the nearest neighbours are listed, so longer bonds may be left out.", "The remaining notes are on the crystal's structure and ground state.", "The gap in r²SCAN is typically 20 to 30% too narrow, by our tests."], "caution": "Some of these results are doubtful; see the notes after them.", "values": {"host_band_gap_eV": 3.02, "stable_charges": [1, -1], "transition_levels": [{"charges": "+1/-1", "above_valence_band_eV": 2.42, "below_conduction_band_eV": 0.6}]}, "structure": {"cell": {"a": 4.011, "c": 19.619}, "sites": [["Mg", "3a", 0, 0, 0], ["Zn", "3a", 0, 0, 0.4923], ["Se", "3a", 0, 0, 0.8683], ["S", "3a", 0, 0, 0.3731]], "relaxed_in": "r²SCAN", "starting_structure": "a calculated one from the Alexandria database"}, "ground_state": {"method": "r²SCAN", "program": "our DFT code", "energy_above_hull_meV_per_atom": 26, "magnetic_order": "none"}, "notes_on_the_results": {"notes": ["VASP then ran HSE06 on four of the defect's structures and on the perfect cell, with the atoms held. Those are the states that were stable in r²SCAN or might become so, and the hybrid hasn't tested any other charge. The valence-band top is the perfect cell's highest level, moved by r²SCAN's step from its k-point to the true top, and the gap of 3.0 eV is HSE06's by our DFT code.", "As the Fermi level rises through the gap, the defect's charge goes from +1 to −1. (+1/−1) lies 2.42 eV above the valence-band top and 0.60 eV below the conduction-band bottom. It takes more than one electron at once (negative U), and there the charge 0 lies 0.45 eV higher.", "Counting from the valence-band top, the study from r²SCAN's energies, in the same gap, has (+1/−1) at 2.32 eV.", "At a charge of +1, it has 1 Mg at 1.91 Å and 1 Zn at 2.08 Å, where Se had 3 Zn at 2.46 Å and 1 Mg at 2.58 Å (of which 2 Zn are now 3.47 to 3.56 Å away), and lies 0.8 Å off the site. At a charge of −1, it has 1 Mg at 1.87 Å and 1 Zn at 2.02 Å, where Se had 3 Zn at 2.46 Å and 1 Mg at 2.58 Å (of which 2 Zn are now 3.12 to 3.15 Å away), and lies 1.4 Å off the site, and 2 Zn atoms have moved 0.8 Å towards the defect's site.", "HSE06 often makes so wide a gap too narrow, by a few tenths of an eV or, in the widest, by over 2 eV, so levels may lie further from one edge or both than is given, and one just inside the true gap may be missed."], "on_the_method": {"known_error": "Twenty donors' levels were 0.13 eV from measured ones on average, but the eight deeper than 0.1 eV were 0.3 off and the worst 1.2."}}, "run_times": {"this_property": ["Our DFT code, r²SCAN single point (4 atoms, 108 k-points): 4 s on 4 vCPUs (AMD EPYC).", "Our DFT code, HSE06 single point (4 atoms, 108 k-points): 11 s on 16 vCPUs (AMD EPYC).", "Our DFT code, r²SCAN single point with band energies (4 atoms, 196 k-points, bands at 4 k-points): 5 s on 4 vCPUs (AMD EPYC).", "Our DFT code, r²SCAN DFPT Γ-point phonons, permittivity and Born charges with their ground state (4 atoms, 196 k-points, further k-points of its own for the field's response): 27 s on 4 vCPUs (AMD EPYC).", "pydefect, finite-size charge corrections, 20 runs: 1 to 4 s each on 4 vCPUs (AMD EPYC), summing to 46 s.", "Its runs, timed or not, include those on the perfect crystal, and the semilocal search for the defect's structures."]}}